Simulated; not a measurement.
{"formula": "VO2", "space_group": "P4/ncc", "property": "lattice thermal conductivity", "of": {"temperature_K": 300}, "method": {"name": "the phonons' Boltzmann equation with three-phonon, four-phonon and isotope scattering but none by spins, and wave-like tunnelling between branches, on forces from r²SCAN+U", "program": "The DFT code, phono3py 4.13 and FourPhonon 1.3, with our own scripts for the force constants", "known_error": "In our test of r²SCAN near 300 K on 44 crystals that are bonded in three dimensions, it lay typically 13% above single crystals' measured values and 50% above polycrystals', and one in ten was off by a factor of 2. None of those was a metal or a magnet, or held hydrogen."}, "notes": ["The conductivity is a mean over directions, for the perfect lattice as it is at 0 K, whether or not that survives to this temperature.", "The force constants were fitted to the forces in 28 randomly displaced supercells, with Born charges found by perturbation theory with PBEsol+U, on the crystal as relaxed in that, with a U of 2.4 eV on V.", "The forces are those of the antiferromagnetic state that was calculated, at 0 K. Heat that the spins carry is left out, and so is their scattering of phonons. That scattering would lower the lattice's part, above all where the spins are disordered. In our test at 300 K, MnF₂, MnO and MnTe, and NiO and Fe₂O₃ with a U, came out at 0.7 to 1.4 times their measured conductivities, but Cr₂O₃ at 3.4 times.", "The strongest bonds set the cubic forces' share, which says little of a loosely held atom.", "The carriers' medians are weighted by the heat that each mode carries, and that of the free path needn't be the product of the other two. These medians follow whichever modes still carry the heat, so more scattering can raise them.", "Branches are counted from the lowest at each wavevector.", "The phonons' mesh has 125 wavevectors, and a listed mode's share of the heat is that of all its equivalent wavevectors together. The modes nearest Γ also stand for the longer waves that the mesh misses, so their shares, and those of the lowest frequencies, depend on the mesh.", "Tunnelling between branches is in the conductivity, and is left out of the shares of the heat and of the medians.", "The grains' walls are taken to scatter every phonon. The values by axis within one grain have the bulk crystal's tunnelling.", "This cell is nearly made up of copies of a smaller one, whose branches it folds together, so tunnelling's share isn't settled. In our test, on structures that a learned potential relaxed and with its forces, practically pure MgO, Si and AlN in cells of 16 to 64 atoms got 11 to 25% less conductivity than in their own cells, and up to 22% of it counted as tunnelling, against under 1%.", "An element's sites are numbered in the order in which the structure lists them.", "The heat capacity and the diffusivity too are the vibrations' alone.", "Wavevectors q are in the reciprocal axes of the conventional cell.", "The remaining notes are on the crystal's structure and ground state.", "r²SCAN+U can choose the wrong magnetic order, or give one to a crystal that really has none.", "A U can give moments to a compound with one d electron that really has none, as it does the metal SrVO₃, and VO₂, whose ions really pair."], "caution": "The crystal's structure or ground state is in some doubt; see the notes after the results.", "structure": {"origin_choice": 2, "cell": {"a": 8.463, "c": 7.63}, "sites": [["V", "16g", 0.0475, 0.7272, 0.1256], ["O", "16g", 0.0905, 0.0889, 0.3757], ["O", "16g", 0.0981, 0.744, 0.3756]], "relaxed_in": "r²SCAN+U (U = 1 eV on V)", "starting_structure": "a calculated one from the Materials Project"}, "values": {"conductivity_W_per_m_K": 8.4, "conductivity_by_axis_W_per_m_K": {"a": 6.9, "b": 6.9, "c": 12}, "isotopically_pure_conductivity_W_per_m_K": 8.5, "conductivity_in_100_nm_grains_W_per_m_K": 5.1, "conductivity_by_axis_within_one_100_nm_grain_W_per_m_K": {"a": 4.3, "b": 4.3, "c": 6.5}, "frequency_below_which_heat_is_carried_in_100_nm_grains_cm-1": {"50%": 94, "90%": 337}, "percent_of_heat_by_the_lowest_three_branches_in_100_nm_grains": 51, "lattice_thermal_diffusivity_mm2_per_s": 3.2, "isochoric_heat_capacity_MJ_per_m3_K": 2.65, "heat_carriers": {"median_free_path_nm": 72, "median_speed_km_per_s": 3.6, "median_lifetime_ps": 13, "percent_of_heat_capacity_that_carries_half_the_heat": 0.44}, "frequency_below_which_heat_is_carried_cm-1": {"50%": 75, "90%": 241}, "percent_of_heat_by_frequency_cm-1": {"0 to 50": 29, "50 to 100": 40, "100 to 150": 13, "150 to 200": 3, "200 to 250": 5, "250 to 300": 3, "300 to 350": 1, "350 to 400": 1, "over 400": 4}, "percent_of_heat_by_branch": {"1": 31, "2": 19, "3": 20, "4": 6, "5": 1, "6": 2, "7 to 144": 21}, "modes_that_carry_the_most_heat": [{"branch": 1, "at": "q = (1/5, 0, 0)", "equivalent_wavevectors": 4, "frequency_cm-1": 28, "speed_km_per_s": 3.6, "lifetime_ps": 130, "percent_of_heat": 9.1}, {"branch": 3, "at": "q = (1/5, 0, 1/5)", "equivalent_wavevectors": 8, "frequency_cm-1": 93, "speed_km_per_s": 7.7, "lifetime_ps": 14, "percent_of_heat": 8.5}, {"branch": 1, "at": "q = (0, 0, 1/5)", "equivalent_wavevectors": 2, "frequency_cm-1": 31, "speed_km_per_s": 3.8, "lifetime_ps": 120, "percent_of_heat": 5.7}, {"branch": 2, "at": "q = (0, 0, 1/5)", "equivalent_wavevectors": 2, "frequency_cm-1": 31, "speed_km_per_s": 3.8, "lifetime_ps": 120, "percent_of_heat": 5.7}, {"branch": 2, "at": "q = (1/5, 1/5, 0)", "equivalent_wavevectors": 4, "frequency_cm-1": 38, "speed_km_per_s": 3.2, "lifetime_ps": 76, "percent_of_heat": 3.7}, {"branch": 1, "at": "q = (1/5, 1/5, 1/5)", "equivalent_wavevectors": 8, "frequency_cm-1": 50, "speed_km_per_s": 3.7, "lifetime_ps": 27, "percent_of_heat": 3.3}, {"branch": 3, "at": "q = (1/5, 0, 0)", "equivalent_wavevectors": 4, "frequency_cm-1": 56, "speed_km_per_s": 6.9, "lifetime_ps": 12, "percent_of_heat": 3.2}, {"branch": 3, "at": "q = (0, 0, 1/5)", "equivalent_wavevectors": 2, "frequency_cm-1": 75, "speed_km_per_s": 8.1, "lifetime_ps": 14, "percent_of_heat": 2.9}], "heat_capacity_weighted_anharmonic_linewidth_percent_of_frequency": 1.4, "cubic_forces_at_classical_thermal_displacements_percent_of_harmonic": 16, "four_phonon_percent_of_heat_carrying_phonons_scattering": 5, "tunnelling_percent_of_conductivity": null}, "measured": ["Measured on VO2 (P21/c): thermal conductivity 3.5 W/(m K) (polycrystal, 99% dense, 295 K, laser flash)."], "ground_state": {"method": "r²SCAN+U", "program": "dft", "energy_above_hull_meV_per_atom": 15, "magnetic_order": "antiferromagnetic"}, "notes_on_the_results": {"notes": ["The conductivity would be 5% higher without four-phonon scattering, and unchanged in the relaxation-time approximation.", "Our own correction for the longest sound waves, which phono3py's mesh samples poorly, gives 18% of the conductivity.", "Tunnelling isn't calculated again for the mean values without four-phonon scattering, with one isotope of each element and in grains, but is held at 0.73 W/(m K).", "By the fitted force constants, the lowest optical mode at Γ is 95 cm⁻¹, moving the atoms mostly perpendicular to c, with 78% of its kinetic energy on O (63% on O1 and 15% on O2) and 22% on V; and the lowest mode of the waves that double the cell, at M, is 71 cm⁻¹, moving the atoms mostly along c, with 63% of its kinetic energy on V and 37% on O (20% on O2 and 17% on O1).", "A separate calculation of its harmonic spectrum, by frozen waves, found no imaginary mode at its own wavevectors.", "The remaining notes are on the crystal's structure and ground state.", "The crystal lies 15 meV per atom above another structure of this formula, one from our own calculations in space group P2_1/c.", "Another structure of this formula, a measured one (COD 3000344) in space group P2_1/c, lies 6 meV per atom below the crystal."]}, "run_times": {"this_property": ["Drawing of randomly displaced supercells: 4 s on 4 vCPUs (AMD EPYC).", "r²SCAN+U single point, 34 runs (spin-polarised): from 86 s (144 atoms, 4 k-points) to 9.4 min (240 atoms, 2×2×2 k-mesh) on 16 vCPUs (AMD EPYC), summing to 2.2 h.", "PBEsol+U single point, 4 runs (48 atoms, spin-polarised): from 8 s (3×3×3 k-mesh) to 39 s (128 k-points) on 16 vCPUs (AMD EPYC), summing to 87 s.", "PBEsol+U search for the lowest filling of the orbitals (48 atoms, 4 k-points, spin-polarised, light settings): 40 s on 4 vCPUs (AMD EPYC).", "PBEsol+U relaxation, 2 runs (48 atoms, spin-polarised): 23 s (36 k-points, 2 steps) and 26 s (3×3×3 k-mesh, 6 steps) on 16 vCPUs (AMD EPYC).", "PBEsol+U single point with band energies, 2 runs (48 atoms, 5×5×5 k-mesh, spin-polarised): 38 s (bands at 22 k-points) and 52 s (bands at 53 k-points) on 16 vCPUs (AMD EPYC).", "PBEsol+U DFPT permittivity and Born charges with their ground state (48 atoms, 54 k-points, 96-point k-mesh for the field's response in a reduced basis, spin-polarised): 16 min on 32 vCPUs (AMD EPYC).", "phono3py and FourPhonon, phonon Boltzmann transport with three-phonon scattering and randomly sampled four-phonon processes, after a fit of force constants to given forces (48 atoms, 125 three-phonon q-points): 6.8 min on 16 vCPUs (AMD EPYC).", "Together these used 47 vCPU-hours."]}}